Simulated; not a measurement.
{"formula": "Sc3InS6", "space_group": "R3", "property": "point defect", "of": {"defect": "interstitial H"}, "method": {"name": "DD-RSH-CAM supercell at one k-point, with the atoms held where r²SCAN left them after a search in PBEsol, and corrected for its size", "program": "VASP 6.6.1, with our DFT code for the band gap and the permittivities, and pydefect 0.10.1 for the correction", "known_error": "Hydrogen's levels were 0.13 eV from measured ones on average in eight semiconductors."}, "notes": ["Charges from +1 to −1 were calculated, in a supercell of 50 atoms whose images lie 9.5 Å apart. There, at one mean-value k-point, away from Γ, VASP relaxed twelve defect structures with PBEsol, and then, with r²SCAN, the best at each charge that the defect held. A relaxation stops, often at its first step in the second functional, once it is predicted to gain under 4 meV more in the first or 8 meV in the second, and that gain is counted. One that runs out of steps may have up to 50 meV left. The size correction (after Kumagai and Oba) uses a static permittivity of 20 to 23 by axis.", "Only its likeliest places were calculated, so a lower one may have been missed. Only the nearest neighbours are listed, so longer bonds may be left out.", "The remaining notes are on the crystal's structure and ground state.", "The gap in r²SCAN is typically 20 to 30% too narrow, by our tests."], "values": {"host_band_gap_eV": 2.74, "stable_charges": [1, -1], "transition_levels": [{"charges": "+1/-1", "above_valence_band_eV": 2.47, "below_conduction_band_eV": 0.27}]}, "structure": {"cell": {"a": 6.495, "c": 17.626}, "sites": [["Sc", "3a", 0, 0, 0], ["Sc", "3a", 0, 0, 0.1958], ["Sc", "3a", 0, 0, 0.5049], ["In", "3a", 0, 0, 0.7017], ["S", "9b", 0.0015, 0.69, 0.5972], ["S", "9b", 0.0107, 0.3102, 0.0975]], "relaxed_in": "r²SCAN", "starting_structure": "a calculated one from the Alexandria database"}, "ground_state": {"method": "r²SCAN", "program": "our DFT code", "energy_above_hull_meV_per_atom": 45, "magnetic_order": "none"}, "notes_on_the_results": {"notes": ["VASP then ran DD-RSH-CAM on two of the defect's structures and on the perfect cell, with the atoms held. Those are the states that were stable in r²SCAN or might become so, and the hybrid hasn't tested any other charge. The valence-band top is the perfect cell's highest level, moved by r²SCAN's step from its k-point to the true top, and the gap of 2.7 eV is DD-RSH-CAM's by our DFT code. DD-RSH-CAM's share of exact exchange falls from 100% at short range to 13% at long range, which is the inverse of the crystal's electronic permittivity, and is half way between at 0.4 Å.", "As the Fermi level rises through the gap, the defect's charge goes from +1 to −1. (+1/−1) lies 2.47 eV above the valence-band top and 0.27 eV below the conduction-band bottom. It takes more than one electron at once (negative U), and there the charge 0 lies 0.24 eV higher by a hydrogen-like estimate.", "Counting from the valence-band top, the study from r²SCAN's energies, in HSE06's gap of 2.4 eV, has (+1/−1) at 2.18 eV. That puts (+1/−1) 0.22 eV below HSE06's conduction-band bottom.", "At a charge of +1, it has 1 S at 1.38 Å. At a charge of −1, it has 2 Sc at 1.85 to 1.91 Å and 1 S at 2.23 Å."]}, "run_times": {"this_property": ["Our DFT code, r²SCAN DFPT permittivity and Born charges with their ground state (10 atoms, 81 k-points, further k-points of its own for the field's response): 45 s on 4 vCPUs (Intel Xeon Platinum 8175M).", "Our DFT code, RPA@r²SCAN dielectric matrix at one q-point with its ground state (10 atoms, 4 k-points, 895 empty bands, 150 eV screening cutoff): 15 s on 16 vCPUs (AMD EPYC).", "Our DFT code, DD-RSH-CAM single point (10 atoms, 50 k-points): 46 s on 16 vCPUs (Intel Xeon).", "Our DFT code, DD-RSH-CAM's screened stand-in single point with band energies (10 atoms, 50 k-points, bands at 2 k-points): 58 s on 16 vCPUs (AMD EPYC).", "Our DFT code, r²SCAN single point (10 atoms, 50 k-points): 7 s on 4 vCPUs (Intel Xeon 6975P-C).", "Our DFT code, HSE06 single point with band energies (10 atoms, 50 k-points, bands at 2 k-points): 57 s on 16 vCPUs (AMD EPYC).", "Our DFT code, r²SCAN single point with band energies (10 atoms, 98 k-points, bands at 4 k-points): 12 s on 4 vCPUs (Intel Xeon Platinum 8259CL).", "Our DFT code, r²SCAN DFPT Γ-point phonons, permittivity and Born charges with their ground state (10 atoms, 81 k-points, further k-points of its own for the field's response): 5 s on one H100 GPU.", "pydefect, finite-size charge corrections, 14 runs: 2 to 3 s each on 4 vCPUs (AMD EPYC), summing to 30 s.", "Its runs, timed or not, include those on the perfect crystal, and the semilocal search for the defect's structures."]}}